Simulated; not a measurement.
{"formula": "CaPtGe3", "space_group": "I4mm", "property": "Bader charges", "method": {"name": "r²SCAN, with Bader's analysis of the density", "program": "our DFT code", "known_error": "In our tests on over 100 crystals, our DFT code's and VASP's mean charges of an element differed by 0.01 e in the median, and by about 0.3 e at most, in perchlorates, where our DFT code's match a calculation with all the electrons."}, "notes": ["Sites are numbered by element in the order of the structure's list, and are given only where an element's atoms differ by 0.05 e or more.", "A Bader charge is not an oxidation state: in a salt it's usually smaller, and in an alloy it also counts how the atoms share the space.", "Our own script averages the atoms' charges, and gives any maximum of the density on a bond between two like atoms of a non-metal or metalloid to those atoms.", "Electrons between the atoms, as in an electride, count as an atom's unless the density has a maximum there.", "The values leave out spin–orbit coupling."], "structure": {"cell": {"a": 4.43, "c": 10.09}, "sites": [["Ca", "2a", 0, 0, 0], ["Pt", "2a", 0, 0, 0.3549], ["Ge", "2a", 0, 0, 0.5952], ["Ge", "4b", 0, 0.5, 0.2419]], "relaxed_in": "r²SCAN", "starting_structure": "a calculated one from the Alexandria database"}, "values": {"mean_charges_e": {"Ca": 1.45, "Pt": -1.27, "Ge": -0.06}, "charges_of_unlike_sites_e": {"Ge1": -0.28, "Ge2": 0.05}, "mean_basin_volumes_Å3": {"Ca": 14.3, "Pt": 25.7, "Ge": 19.7}}, "ground_state": {"method": "r²SCAN", "program": "our DFT code", "energy_above_hull_meV_per_atom": 38, "magnetic_order": "none"}, "run_times": {"this_property": ["Our DFT code, r²SCAN single point with Bader charges (5 atoms, 864 k-points): 19 s on 4 vCPUs (AMD EPYC)."]}}